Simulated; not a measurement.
{"film": "amorphous In–Ga–Zn oxide (In:Ga:Zn = 5:1:6)", "defect": "one added F", "series": "Added F atoms in amorphous In–Ga–Zn oxide (In:Ga:Zn = 5:1:6), from site to site", "method": "Plane-wave PAW DFT in our DFT code, at the one k-point (¼, ¼, ¼) and at the film's own fixed lattice. r²SCAN found the structures, with the middle of a smooth cutoff at 330 eV in the searches and then at 540 eV. HSE06, DD-PBE0 and HISS are single points at those structures, at 510 eV. DD-PBE0 has 1/ε∞ = 0.256 of exact exchange, by the film's calculated ε∞, and HISS is a double range-separated hybrid. An even number of electrons was relaxed without spin, and then tested for a lower magnetic state in r²SCAN, but not in the hybrids. \"HSE06, relaxed\" is no single point, but has each structure converged again in HSE06. At each charge DFT relaxed starting structures about the site. Where a first round of those gave a form of the wanted sort, with an even number of electrons, a learned potential proposed more. The lowest form of that sort was taken, which needn't be the lowest in the cell. Where hops were searched, it then settled, step by step, into any lower minimum that it reaches with its charge kept, either over less than 0.2 eV or, if that minimum is no hop away, by a way no higher than its lowest hop. The film wasn't annealed about it. Only the ion F⁻ was searched, between the film's atoms or in the place of an O that it pushes out. The first starts lay within about 3.5 Å of the chosen O, and were followed wherever they relaxed to. A formation energy has the Fermi level at the same method's conduction edge, counts F from ½F₂ at rest, and has Kumagai and Oba's correction for a charge's images. The edges are from a 2×2×2 mesh through Γ. Electrons that spread over more than a quarter of the atoms are the band's, and give no value. Atoms' charges and spins, lengths and harmonic wavenumbers are r²SCAN's, the last with all but the defect's own atoms held. A free energy adds the ideal gases, those atoms' modes and an O₂'s spin states, less the chosen O's three modes for each O of the film that those atoms include or replace, and no other change in the film's vibrations or edges. To see whether the glass itself had relaxed, each of r²SCAN's forms was undone and relaxed, which can miss a gain. A form one hop away wasn't, and may include one. It's the end of a hop that was recorded, and others may end lower. In, Ga and Zn count as bonded to O, F or N within 2.65, 2.35 and 2.5 Å, and to Cl within 0.35 more. Two anions are bonded within 2.1 Å, or 2.3 with Cl. A metal's count of O leaves out an added O₂. Its bond to O is broken or made if it passes that length by 0.15 Å on both sides. Coordinates are in Å from the middle of the defect's anions, or from the O that has most of a lone hole, as are a form's distances to the chosen site and to other forms. The film's change leaves out any atom that is added or taken out, with its bonds.", "film's_making": "The film is modelled by 7 cubic, periodic and stoichiometric cells of 162 atoms, with no surface and no hydrogen of their own. A learned potential cooled each from a melt, at 10 K/ps from 1,900 to 700 K, at no pressure. 1 more of this film's cells was dropped for beginning to crystallise. r²SCAN relaxed the cells to zero pressure, though a cube keeps a shear stress of about 1 GPa, and aged them: it put a vacancy (neutral, and +2) or a proton at each O, or a hydride beside each metal atom, relaxed, undid that and relaxed again, and kept any form that was over 0.04 eV lower with no O–O or metal–metal bond. A wider search can still find lower ones. A sputtered or ALD film isn't made so, and its structure may differ.", "known_errors": "At 30 sites of ten such defects in three compositions, r²SCAN's search was repeated with up to twice the starts and other random shakes. Of their 55 forms, 51 kept their energy within 0.05 eV. The other four differed by 0.3 to 0.5 eV (20 to 35% of r²SCAN's mean gap), two each way, so a search can miss a lower form. In cells four times as large, relaxed again in r²SCAN at the lower cutoff and with no new search, 55 formation energies moved by 0.13 eV, and 39 levels by 0.12 (root mean squares; both about 9% of that gap). Those of charged added O, of two holes and of two trapped electrons moved by up to 0.5. At the same structures, 16 r²SCAN levels differed in VASP by 0.04 eV, and 47 formation energies by 0.08 (root mean squares; 3 and 6% of that gap).", "lab_check": "No energy or level of this defect in an amorphous film was compared with a measurement, so those and their trends with composition are unchecked. In crystals, the enthalpies of making ZnF₂ and GaF₃ from their metals' oxides and F₂, with O₂ given off, were compared with measured ones, at 298 K and with r²SCAN's harmonic modes. HSE06's were 2.5% off (0.05 eV for each F; a root mean square), within our bar of 0.2 eV, r²SCAN's and DD-PBE0's 3%, and HISS's 6%. HSE06's gap of amorphous InGaZnO₄ is 21% under measured ones, and DD-PBE0's and HISS's are 8 to 9% over.", "cell": {"atoms": "In30 Ga6 Zn36 O90", "side_Å": 12.66, "film's_density_g/cm³": 6.14}, "site": "cell 1, site 137, an O that was chosen at random, apart from its cell's others", "cell's_gap_eV": {"r²SCAN": 1.02, "HSE06": 2.11, "DD-PBE0": 2.85, "HISS": 3.02, "HSE06, relaxed": 2.17}, "calculated_static_permittivity_in_the_correction": 13.6, "charges": [{"charge": "−1", "starting_structures": "45", "it_is": "a fluoride ion", "its_anions": [{"atom": "F", "its_metals_(and_how_many_O_each_has)": "Ga at 1.89 Å (4 O), Zn at 2.04 Å (4 O), In at 2.51 Å (5 O)", "Bader_charge_e": -0.8}], "from_the_chosen_site_Å": 4.71, "film's_change": {"furthest_move": "O by 0.40 Å", "bonds_broken": "1 In–O", "bonds_made": "1 Zn–O"}, "atoms_within_3.5_Å_xyz": "F 0.00 0.00 0.00; Ga -1.52 -1.02 0.49; Zn 1.38 1.43 -0.44; In 1.14 -1.99 -1.02; O 2.26 -0.24 -1.13; O -2.46 0.22 -0.60; O 1.91 0.80 1.49; O -0.80 -2.41 -0.51; O -0.85 -1.16 2.27; O -0.30 0.20 -2.98; O 0.25 3.01 -0.05; Zn -1.92 1.00 -2.32; O 1.85 -2.37 1.12; In 0.73 0.17 3.17; Zn 3.08 -0.81 1.01", "its_own_atoms'_wavenumbers_cm⁻¹": [514, 218, 204], "formation_energy_eV": {"r²SCAN": -2.29, "HSE06": -2.2, "DD-PBE0": -2.55, "HISS": -2.84, "HSE06, relaxed": -2.24}, "of_which_the_images'_correction_in_r²SCAN_eV": 0.1, "to_add_for_a_free_energy_eV": {"against": "1 bar of F₂", "100 °C": 0.33, "250 °C": 0.45}}], "note_on_the_runs": "A run of rough relaxations has up to four, with the time of all and the steps of the longest.", "run_times": ["rough r²SCAN relaxations of a search, in our DFT code, 13 runs (162 to 163 atoms): 84 to 802 s each on 4 vCPUs (AMD EPYC, Intel Xeon).", "relaxations with a learned potential, and not DFT (163 atoms): 6 s on one shared H100.", "r²SCAN relaxation and single point, in our DFT code (163 atoms): 150 s on 8 vCPUs (AMD EPYC).", "single points in HSE06, DD-PBE0, HISS, with the search for lower states, in our DFT code (163 atoms): 44 s on one H100.", "HSE06 relaxation and single point, in our DFT code (163 atoms): 23 s on one H100.", "r²SCAN force constants by finite differences, in our DFT code, 2 runs (162 to 163 atoms): 237 to 251 s each on 8 vCPUs (AMD EPYC).", "the molecule F₂ in each method, with its modes, in our DFT code (2 atoms): 209 s on 8 vCPUs (AMD EPYC 9755).", "rough r²SCAN relaxations of a search, in our DFT code (162 atoms): 39 s on 8 vCPUs (AMD EPYC).", "r²SCAN relaxation and single point, in our DFT code (162 atoms): 11 s on one H100.", "single points in HSE06, DD-PBE0, HISS, with the search for lower states, in our DFT code (162 atoms): 40 s on one H200.", "HSE06 relaxation and single point, in our DFT code (162 atoms): 21 s on one H200.", "single points in r²SCAN, HSE06, DD-PBE0, HISS, with the search for lower states, in our DFT code (162 atoms): 117 s on one H200.", "single points in HSE06, with the search for lower states, in our DFT code (162 atoms): 35 s on one H200."]}